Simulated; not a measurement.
{"formula": "CsCoScSe3", "space_group": "Cmcm", "property": "altermagnetism and spin splitting", "method": {"name": "r²SCAN+rVV10", "program": "dft", "known_error": "Its classing of a given order agreed with a second analysis for all 137 antiferromagnets in our tests, so it is as sure as the calculated order and structure."}, "notes": ["In the calculated order, spins are opposed in all of the Co–Co pairs at 3.94 Å and in none at 5.30 Å. The real crystal's pattern can be another.", "The remaining notes are on the crystal's structure and ground state.", "r²SCAN's large moments can open a gap in a chalcogenide or pnictide of Fe, Co or Ni that is really a metal, as FeSe is, though a real gap may also be over twice as wide.", "r²SCAN+rVV10 can choose the wrong magnetic order, or give one to a crystal that really has none."], "values": {"is_altermagnet": false, "largest_spin_moment_within_a_sphere_μB": 2.23}, "structure": {"cell": {"a": 3.94, "b": 15.848, "c": 10.371}, "sites": [["Cs", "4c", 0, 0.2578, 0.25], ["Co", "4c", 0, 0.5351, 0.25], ["Sc", "4a", 0, 0, 0], ["Se", "4c", 0, 0.9464, 0.25], ["Se", "8f", 0, 0.3866, 0.5539]], "relaxed_in": "r²SCAN+rVV10", "starting_structure": "a calculated one, made by putting other elements into a structure from the Materials Project or the Crystallography Open Database and relaxing it with the learned potential PET-OMat"}, "ground_state": {"method": "r²SCAN+rVV10", "program": "dft", "energy_above_hull_meV_per_atom": 0, "magnetic_order": "antiferromagnetic"}, "notes_on_the_results": {"notes": ["It isn't an altermagnet, since a translation takes one spin's atoms to the other's, which makes the two spins' bands the same at every k-point. None of the orders that were searched is one."]}}